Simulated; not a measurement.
{"series": "One C atom in each repeat of the asymmetric 35.4° boundary (1 -4 1)/(-11 -4 5) (Σ27) of Ir (fcc)", "what_changes": "its site, of which the three lowest are chosen and the rest sampled", "about": "These values are gathered from the members' own records, and the series may have further members that aren't given here. A pair of members is compared in the methods that have both. The methods disagree on it if two put it in opposite orders, each by more than any stated margin, and it's otherwise too close to tell if one is within that margin. Signs are counted likewise. A percentage is null where the mean size is within the margin. Agreement between methods doesn't show that they're right.", "quantities": [{"quantity": "the added specific resistance at 300 K, in fΩ m²", "methods_and_checks": ["Plane-wave DFT, of one flat boundary in a small repeat, which r²SCAN relaxed from learned potentials' proposals. Clean, it has about 0.62 fΩ m² in r²SCAN. A resistance is from the Landauer transmission, and leaves out the perfect crystals' ballistic one. We found no usable measurement of what a known amount of an impurity adds to a boundary's resistance. On elemental metals' clean boundaries this method missed its lab check, as in earlier studies, since real polycrystals resisted up to several times as much. These energies haven't been compared with measurements."], "members": [{"member": "number 1 of a learned potential's 148 sites", "r²SCAN": 0.028, "PBEsol": 0.026, "LAK": 0.031}, {"member": "number 2 of a learned potential's 148 sites", "r²SCAN": 0.035, "PBEsol": 0.034, "LAK": 0.036, "PBEsol+SOC": 0.029}, {"member": "number 3 of a learned potential's 148 sites", "note": "The host has changed its form, which the added resistance includes. With the guests taken out again, r²SCAN relaxes it to 0.38 eV a repeat above the clean form, where it has 0.663 fΩ m² against the clean form's 0.622.", "r²SCAN": 0.055, "PBEsol": 0.052, "LAK": 0.063, "PBEsol+SOC": 0.044}, {"member": "number 18 of a learned potential's 148 sites", "r²SCAN": 0.011, "PBEsol": 0.012, "LAK": 0.011, "PBEsol+SOC": 0.008}, {"member": "number 47 of a learned potential's 148 sites", "r²SCAN": 0.059, "PBEsol": 0.057, "LAK": 0.063, "PBEsol+SOC": 0.059}, {"member": "number 76 of a learned potential's 148 sites", "note": "The host has changed its form, which the added resistance includes. With the guests taken out again, r²SCAN relaxes it to 1.04 eV a repeat above the clean form, where it has 0.68 fΩ m² against the clean form's 0.622.", "r²SCAN": 0.054, "PBEsol": 0.054, "LAK": 0.056, "PBEsol+SOC": 0.062}, {"member": "number 105 of a learned potential's 148 sites", "r²SCAN": 0.061, "PBEsol": 0.057, "LAK": 0.066, "PBEsol+SOC": 0.057}, {"member": "number 134 of a learned potential's 148 sites", "r²SCAN": 0.008, "PBEsol": 0.009, "LAK": 0.007, "PBEsol+SOC": 0.019}], "agreement": {"margin": 0.01, "all methods": {"on_each_member's_sign": {"agree": 6, "disagree": 0, "too_close_to_tell": 2}, "on_each_pair's_order": {"agree": 19, "disagree": 0, "too_close_to_tell": 9}}, "PBEsol against r²SCAN": {"on_each_member's_sign": {"agree": 7, "disagree": 0, "too_close_to_tell": 1}, "on_each_pair's_order": {"agree": 20, "disagree": 0, "too_close_to_tell": 8}, "mean_difference": -0.00125, "mean_absolute_difference_as_percent_of_the_mean_size": 4.5, "mean_absolute_difference_in_changes_between_members_as_percent_of_their_mean_size": 8.7}, "LAK against r²SCAN": {"on_each_member's_sign": {"agree": 7, "disagree": 0, "too_close_to_tell": 1}, "on_each_pair's_order": {"agree": 20, "disagree": 0, "too_close_to_tell": 8}, "mean_difference": 0.00275, "mean_absolute_difference_as_percent_of_the_mean_size": 7.7, "mean_absolute_difference_in_changes_between_members_as_percent_of_their_mean_size": 13.8}, "PBEsol+SOC against r²SCAN": {"on_each_member's_sign": {"agree": 5, "disagree": 0, "too_close_to_tell": 2}, "on_each_pair's_order": {"agree": 13, "disagree": 0, "too_close_to_tell": 8}, "mean_difference": -0.000714, "mean_absolute_difference_as_percent_of_the_mean_size": 15.2, "mean_absolute_difference_in_changes_between_members_as_percent_of_their_mean_size": 35.6}}}, {"quantity": "the segregation energy from the bulk, in eV for each guest, which favours the boundary if negative", "methods_and_checks": ["Plane-wave DFT, of one flat boundary in a small repeat, which r²SCAN relaxed from learned potentials' proposals. Clean, it has about 0.62 fΩ m² in r²SCAN. A resistance is from the Landauer transmission, and leaves out the perfect crystals' ballistic one. We found no usable measurement of what a known amount of an impurity adds to a boundary's resistance. On elemental metals' clean boundaries this method missed its lab check, as in earlier studies, since real polycrystals resisted up to several times as much. These energies haven't been compared with measurements."], "members": [{"member": "number 1 of a learned potential's 148 sites", "r²SCAN": -2.54, "PBEsol": -2.32, "RPBE": -2.21}, {"member": "number 2 of a learned potential's 148 sites", "r²SCAN": -2.52, "PBEsol": -2.36, "RPBE": -2.21}, {"member": "number 3 of a learned potential's 148 sites", "note": "The host has changed its form, which the added resistance includes. With the guests taken out again, r²SCAN relaxes it to 0.38 eV a repeat above the clean form, where it has 0.663 fΩ m² against the clean form's 0.622.", "r²SCAN": -2.4, "PBEsol": -2.2, "RPBE": -2.09}, {"member": "number 18 of a learned potential's 148 sites", "r²SCAN": -1.78, "PBEsol": -1.6, "RPBE": -1.53}, {"member": "number 47 of a learned potential's 148 sites", "r²SCAN": -1.27, "PBEsol": -0.95, "RPBE": -1.04}, {"member": "number 76 of a learned potential's 148 sites", "note": "The host has changed its form, which the added resistance includes. With the guests taken out again, r²SCAN relaxes it to 1.04 eV a repeat above the clean form, where it has 0.68 fΩ m² against the clean form's 0.622.", "r²SCAN": -0.73, "PBEsol": -0.56, "RPBE": -0.56}, {"member": "number 105 of a learned potential's 148 sites", "r²SCAN": -0.58, "PBEsol": -0.51, "RPBE": -0.5}, {"member": "number 134 of a learned potential's 148 sites", "r²SCAN": 0.21, "PBEsol": 0.24, "RPBE": 0.23}], "agreement": {"margin": 0.1, "all methods": {"on_each_member's_sign": {"agree": 8, "disagree": 0}, "on_each_pair's_order": {"agree": 26, "disagree": 0, "too_close_to_tell": 2}}, "PBEsol against r²SCAN": {"on_each_member's_sign": {"agree": 8, "disagree": 0}, "on_each_pair's_order": {"agree": 26, "disagree": 0, "too_close_to_tell": 2}, "mean_difference": 0.169, "mean_absolute_difference_as_percent_of_the_mean_size": 11.2, "mean_absolute_difference_in_changes_between_members_as_percent_of_their_mean_size": 8.4}, "RPBE against r²SCAN": {"on_each_member's_sign": {"agree": 8, "disagree": 0}, "on_each_pair's_order": {"agree": 26, "disagree": 0, "too_close_to_tell": 2}, "mean_difference": 0.213, "mean_absolute_difference_as_percent_of_the_mean_size": 14.1, "mean_absolute_difference_in_changes_between_members_as_percent_of_their_mean_size": 10.9}}}]}